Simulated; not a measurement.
{"formula": "Ge7Si9", "space_group": "P1", "property": "relaxed structure and formation energy", "method": {"name": "r²SCAN", "program": "dft", "known_error": "On alloys and other crystals with few anions or none in our tests, it missed measured formation enthalpies by 0.05 eV per atom and volumes by 1.5% on average. Its competing phases and elements may have used one too. Put on one zero, their energies agreed within 0.13 meV per atom in nine of ten, but about one magnetic run in fifty ended in another state."}, "notes": ["A learned potential took the relaxation's first steps, and DFT finished it. No distortion of lower symmetry was looked for, except any that an order of spins or orbitals brings, so the crystal may be unstable against one.", "The hull is built from a list of measured and predicted phases of these elements, in the same method. Most of those were relaxed by a learned potential and then loosely by DFT, which in a few left the potential's cell as it was.", "A label such as Ge1 counts that element's sites, in the structure's order.", "The formation energy is relative to diamond Ge and diamond Si.", "Our list of phases has no other structure of this formula, so none was compared."], "caution": "Some of these results are doubtful; see the notes after them.", "values": {"formation_energy_eV_per_atom": 0.009, "energy_above_hull_meV_per_atom": 9, "cohesive_energy_eV_per_atom": 4.31, "band_gap_eV": 0.69, "gap_is_direct": false, "least_direct_gap_eV": 0.77, "density_g_per_cm3": 3.73, "volume_Å3_per_atom": 21.2, "magnetic_order": "none", "dimensions_of_bonding": 3, "is_polar": true, "nearest_neighbours_Å": {"Si–Si": 2.35, "Ge–Si": 2.39}, "neighbours": {"Ge1, Ge3, Ge9, Ge10 and Ge12": "3 Si at 2.39 to 2.41 Å and 1 Ge at 2.44 to 2.46 Å", "Ge2, Ge6, Ge11, Ge13 and Ge14": "2 Si at 2.39 to 2.41 Å and 2 Ge at 2.43 to 2.45 Å", "Ge4, Ge5 and Ge8": "1 Si at 2.39 to 2.40 Å and 3 Ge at 2.42 to 2.44 Å", "Ge7": "4 Si (1 at 2.40 and 3 at 2.41 Å) [tetrahedron]", "Si1, Si4, Si9, Si13 and Si16": "3 Si at 2.35 to 2.38 Å and 1 Ge at 2.39 to 2.41 Å", "Si2, Si5, Si8, Si11, Si12, Si14 and Si18": "2 Si at 2.35 to 2.37 Å and 2 Ge at 2.39 to 2.41 Å", "Si3, Si10 and Si17": "1 Si at 2.36 Å and 3 Ge at 2.39 to 2.41 Å", "Si6 and Si7": "4 Si at 2.36 to 2.38 Å [tetrahedron]", "Si15": "4 Ge (2 at 2.39 and 2 at 2.40 Å) [tetrahedron]"}, "lowest_mixture_of_other_formulas": [{"formula": "Si", "share_of_atoms": 0.562}, {"formula": "Ge", "share_of_atoms": 0.438}], "energy_above_that_mixture_meV_per_atom": 9}, "structure": {"cell": {"a": 7.827, "b": 7.83, "c": 11.069, "alpha": 89.99, "beta": 89.99, "gamma": 90}, "sites": [["Ge", "1a", 0, 0, 0], ["Ge", "1a", 0.0001, 0.004, 0.4937], ["Ge", "1a", 0.0028, 0.5059, 0.4951], ["Ge", "1a", 0.2485, 1, 0.6246], ["Ge", "1a", 0.2507, 0.2586, 0.7467], ["Ge", "1a", 0.4951, 0.2587, 0.3729], ["Ge", "1a", 0.4982, 0.7546, 0.8748], ["Ge", "1a", 0.4992, 0.0001, 0.4965], ["Ge", "1a", 0.502, 0.2548, 0.8774], ["Ge", "1a", 0.7468, 0.5058, 0.6237], ["Ge", "1a", 0.7507, 0.0039, 0.6263], ["Ge", "1a", 0.7504, 0.5097, 0.1217], ["Ge", "1a", 0.7522, 0.2531, 0.2472], ["Ge", "1a", 0.9972, 0.2586, 0.8746], ["Si", "1a", 0.0008, 0.751, 0.8724], ["Si", "1a", 0.0026, 0.5092, 0.9985], ["Si", "1a", 0.0035, 0.2551, 0.3702], ["Si", "1a", 0.2469, 0.2556, 0.2448], ["Si", "1a", 0.247, 0.751, 0.7492], ["Si", "1a", 0.2487, 0.5059, 0.1231], ["Si", "1a", 0.2503, 0.754, 0.2471], ["Si", "1a", 0.2521, 0.5096, 0.622], ["Si", "1a", 0.2521, 0.0039, 0.1254], ["Si", "1a", 0.4966, 0.5058, 0.0009], ["Si", "1a", 0.4966, 0.5096, 0.4977], ["Si", "1a", 0.499, 0.0035, 0.0024], ["Si", "1a", 0.499, 0.7513, 0.3705], ["Si", "1a", 0.7468, 0.0003, 0.1243], ["Si", "1a", 0.7486, 0.2559, 0.7493], ["Si", "1a", 0.7486, 0.7565, 0.2494], ["Si", "1a", 0.7522, 0.7536, 0.7515], ["Si", "1a", 0.9999, 0.7548, 0.3681]], "relaxed_in": "r²SCAN", "before_relaxation": {"source": "a calculated one from the Open Quantum Materials Database", "space_group": "P1", "cell": {"a": 7.879, "b": 7.882, "c": 11.149, "alpha": 89.99, "beta": 89.99, "gamma": 90}, "sites": [["Ge", "1a", 0, 0, 0], ["Ge", "1a", 0, 0.0044, 0.4929], ["Ge", "1a", 0.0031, 0.5068, 0.4949], ["Ge", "1a", 0.2482, 1, 0.6246], ["Ge", "1a", 0.2504, 0.2599, 0.7463], ["Ge", "1a", 0.4943, 0.2601, 0.3725], ["Ge", "1a", 0.4978, 0.7554, 0.8745], ["Ge", "1a", 0.4987, 0, 0.4957], ["Ge", "1a", 0.5022, 0.2555, 0.8773], ["Ge", "1a", 0.7459, 0.5068, 0.6234], ["Ge", "1a", 0.7504, 0.0044, 0.6262], ["Ge", "1a", 0.7501, 0.5111, 0.1213], ["Ge", "1a", 0.7527, 0.2533, 0.2468], ["Ge", "1a", 0.9964, 0.2601, 0.8746], ["Si", "1a", 0.0008, 0.7511, 0.872], ["Si", "1a", 0.0029, 0.5109, 0.9985], ["Si", "1a", 0.0041, 0.2558, 0.3699], ["Si", "1a", 0.2461, 0.2565, 0.2442], ["Si", "1a", 0.2462, 0.7512, 0.7491], ["Si", "1a", 0.2483, 0.5067, 0.123], ["Si", "1a", 0.2502, 0.7546, 0.2469], ["Si", "1a", 0.2525, 0.5111, 0.6218], ["Si", "1a", 0.2525, 0.0044, 0.1256], ["Si", "1a", 0.4957, 0.5067, 0.0009], ["Si", "1a", 0.4957, 0.5111, 0.4975], ["Si", "1a", 0.4986, 0.0042, 0.0025], ["Si", "1a", 0.4988, 0.7512, 0.3697], ["Si", "1a", 0.746, 0.0001, 0.124], ["Si", "1a", 0.7483, 0.2568, 0.7489], ["Si", "1a", 0.7484, 0.7575, 0.2494], ["Si", "1a", 0.7526, 0.7542, 0.7516], ["Si", "1a", 0.9998, 0.7554, 0.3672]]}}, "notes_on_the_results": {"notes": ["With a gap as narrow as this crystal's, r²SCAN can put the wrong valley lowest, as it does in Ge.", "No moments survive from a start with parallel spins.", "The band gap is indirect, from Γ to the zone-boundary point k = (0, 0, 0.5). At their nearest, the two edges' k-points lie 0.28 Å⁻¹ apart. The least direct gap lies at Γ. Here k is in the reciprocal axes of the conventional cell.", "At its size, the gap in r²SCAN is typically 20 to 40% too narrow, by our tests, and can be under half the real one."]}, "run_times": {"relaxation_and_ground_state": ["The learned potential PET-MAD, first guess at the structure, which DFT may not use (32 atoms): 16 s on 4 vCPUs (Intel Xeon).", "r²SCAN single point, 2 runs (32 atoms): 43 s (64 k-points) and 46 s (18 k-points, spin-polarised) on 16 vCPUs.", "r²SCAN relaxation (32 atoms, 36 k-points, 4 steps): 48 s on 16 vCPUs (AMD EPYC).", "r²SCAN single point with band energies, 2 runs (32 atoms, 36 k-points): 57 s (bands at 67 k-points) and 2.1 min (bands at 130 k-points) on 16 vCPUs (AMD EPYC).", "Together these used 86 vCPU-minutes."]}}